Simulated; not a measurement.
{"formula": "CuAg4Au4", "space_group": "I4/mmm", "property": "relaxed structure and formation energy", "method": {"name": "r²SCAN", "program": "dft", "known_error": "On alloys and other crystals with few anions or none in our tests, it missed measured formation enthalpies by 0.05 eV per atom and volumes by 1.5% on average. Its competing phases and elements may have used any of our builds. Put on one zero, their energies agreed within 0.13 meV per atom in nine of ten, but about one magnetic run in fifty ended in another state."}, "notes": ["A learned potential took the relaxation's first steps, and DFT finished it. No distortion of lower symmetry was looked for, except any that an order of spins or orbitals brings, so the crystal may be unstable against one.", "The values with spin–orbit coupling rest on a further run, with no atom moved. All the others leave it out.", "The hull is built from a list of measured and predicted phases of these elements, in the same method. Most of those were relaxed by a learned potential and then loosely by DFT, which in a few left the potential's cell as it was.", "In our tests the cohesive energies of 22 transition metals missed by 0.4 eV per atom on average, and a compound carries its elements' errors in proportion.", "The states at the Fermi level are averaged over about 0.1 eV.", "The formation energy is relative to fcc Cu, fcc Ag and fcc Au.", "Our list of phases has no other structure of this formula, so none was compared."], "structure": {"cell": {"a": 8.65, "c": 4.039}, "sites": [["Cu", "2a", 0, 0, 0], ["Ag", "8i", 0.3309, 0, 0], ["Au", "8h", 0.3372, 0.3372, 0]], "relaxed_in": "r²SCAN", "before_relaxation": {"source": "a calculated one from the Alexandria database", "space_group": "I4/mmm", "cell": {"a": 8.883, "c": 3.977}, "sites": [["Cu", "2a", 0, 0, 0], ["Ag", "8i", 0.3316, 0, 0], ["Au", "8h", 0.3377, 0.3377, 0]]}}, "values": {"formation_energy_eV_per_atom": -0.042, "energy_above_hull_meV_per_atom": 30, "cohesive_energy_eV_per_atom": 3.27, "band_gap_eV": 0.0, "states_at_fermi_level_per_eV_per_atom": 0.25, "unenhanced_sommerfeld_coefficient_mJ_per_K2_per_mol_of_atoms": 0.59, "density_g_per_cm3": 14.1, "volume_Å3_per_atom": 16.79, "magnetic_order": "none", "formation_energy_with_spin_orbit_eV_per_atom": -0.043, "band_gap_with_spin_orbit_eV": 0.0, "states_at_fermi_level_with_spin_orbit_per_eV_per_atom": 0.25, "dimensions_of_bonding": 3, "is_polar": false, "nearest_neighbours_Å": {"Au–Au": 2.82, "Cu–Au": 2.84, "Ag–Au": 2.86}, "neighbours": {"Cu": "8 Au at 2.84 Å and 4 Ag at 2.86 Å [cuboctahedron]", "Ag": "6 Au (4 at 2.86 and 2 at 2.92 Å), 1 Cu at 2.86 Å and 5 Ag (4 at 2.89 and 1 at 2.92 Å) [cuboctahedron]", "Au": "4 Au (2 at 2.82 and 2 at 2.94 Å), 2 Cu at 2.84 Å and 6 Ag (4 at 2.86 and 2 at 2.92 Å) [cuboctahedron]"}, "lowest_mixture_of_other_formulas": [{"formula": "AgAu", "space_group": "P4/mmm", "share_of_atoms": 0.593, "formation_energy_eV_per_atom": -0.079, "structure_is_by_analogy": true}, {"formula": "Ag4Au3", "space_group": "Immm", "share_of_atoms": 0.259, "formation_energy_eV_per_atom": -0.074, "structure_is_from": "Alexandria"}, {"formula": "Cu3Au", "space_group": "Pm-3m", "share_of_atoms": 0.148, "formation_energy_eV_per_atom": -0.041, "structure_is_from": "the Materials Project"}], "energy_above_that_mixture_meV_per_atom": 30}, "notes_on_the_results": {"notes": ["No lower state came from starting with parallel spins."]}, "run_times": {"relaxation_and_ground_state": ["The learned potential PET-MAD, first guess at the structure, which DFT may not use (9 atoms): 13 s on 4 vCPUs (AMD EPYC).", "r²SCAN single point, 5 runs (9 atoms): from 10 s (192 k-points, light settings) to 22 s (648 k-points) on 4 vCPUs (AMD EPYC), summing to 71 s.", "r²SCAN relaxation, 2 runs (9 atoms): 9 s (320 k-points, 6 steps) and 13 s (648 k-points, 5 steps) on 16 vCPUs (AMD EPYC).", "r²SCAN single point with band energies (9 atoms, 320 k-points, bands at 150 k-points): 10 s on 16 vCPUs (AMD EPYC).", "r²SCAN single point with density of states (9 atoms, 192 k-points, 1,536-point k-mesh for the density of states): 21 s on 4 vCPUs (AMD EPYC).", "r²SCAN+SOC single point with density of states (9 atoms, 192 k-points, 1,536-point k-mesh for the density of states): 27 s on 16 vCPUs (AMD EPYC).", "Together these used 23 vCPU-minutes."]}}